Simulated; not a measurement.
{"material": "ZnO/Mg₀.₁₂₅Cd₀.₀₆₂₅Zn₀.₈₁₂₅O on ZnO(0001)", "family": "junctions of wurtzite nitrides and oxides", "design": {"substrate": "ZnO", "face": "0001", "first": "ZnO", "second": "Mg0.125Cd0.0625Zn0.8125O"}, "junction": "ZnO/Mg₀.₁₂₅Cd₀.₀₆₂₅Zn₀.₈₁₂₅O on ZnO(0001)", "substrate": "ZnO", "face": "0001", "method": "VASP. Each layer is strained to the substrate's lattice and relaxed in r²SCAN+rVV10. Its band edges are HSE06's, plus the shift that spin–orbit coupling gives the valence edge in r²SCAN. A superlattice of the two, relaxed in r²SCAN, lines them up. An alloy's conduction edge is the centre of its lowest unfolded valley.", "check_against_measurements": {"summary": "Against ten measured wurtzite junctions, all with GaN or ZnO as one side, changes in the barrier for holes were worse than predicting none. That comes from ScAlN on GaN, which missed a second-hand value (Jin et al., 2020, as quoted by Lonergan et al., 2026) by 0.79 eV. Our DFT code gives the same barrier within 0.01, and the cause is unchecked. Scandium was left out of these rules after that was seen. The other nine missed by 0.07 on average, where their measured barriers average only 0.11 and none is over 0.25, so they miss the bar too. Of four barriers for electrons, two came out at about half the measured value, and one at over twice it. Larger barriers are unchecked, and the gaps weren't scored.", "properties": {"barrier for electrons": {"bar": "missed, with only four measured junctions against the six needed, which were 0.18 eV off on barriers that average 0.33", "least_change_taken_as_resolved": "0.35 eV"}, "barrier for holes": {"bar": "missed, with an error in a change of 0.25 eV, or 0.09 without one junction with scandium, where predicting no change has 0.17 and the bar is half of that", "least_change_taken_as_resolved": "0.35 eV"}}, "failed": {"barrier for holes, counting one junction with scandium, which was then left out of the family": "an error in a change of 0.25 eV, against a bar of 0.09 and 0.17 for predicting no change"}}, "limits": "The atoms are at rest and the interfaces abrupt. Each layer is taken as coherent and uniform, whether or not it could be grown so. This method's gaps are mostly too small, by up to about 0.3 eV in cubic III–V compounds, 0.5 in cubic II–VI ones and 0.9 in ZnO, so it can close a narrow gap that is really open. On this polar face the layers' polarisation gives them fields. The barriers are the steps at the interfaces, without those. An alloy's small cell can split its top valence bands without any strain, which lifts its valence edge. The small cell also mixes the valleys, so the conduction edge can lie 0.3 eV above the cell's lowest level, and is then uncertain by about 0.1. The line-up is the mean over two cuts of the alloy's cell, of which the first is shown.", "definition": "A barrier is the step in energy that a carrier meets in passing from the first layer into the second, as the mean of the superlattice's two interfaces. For electrons it is the second layer's conduction edge less the first's, and for holes the first layer's valence edge less the second's.", "barriers_eV": {"HSE06": {"electrons": -0.0, "holes": 0.053}, "HSE06 with spin–orbit coupling": {"electrons": -0.0, "holes": 0.062}}, "alignment_as_calculated": "of type II, with electrons in the second layer and holes in the first, whose edges lie 2.47 eV apart, though its smaller barrier is near enough to zero for the method's error to change the type", "fields_along_0001_in_the_superlattices_layers_MV_per_cm": [0.8, -0.6], "first_layer": {"material": "ZnO", "cell": "four atoms", "unstrained_a_by_Vegards_law_A": 3.228, "mean_strain_in_plane_percent": 0.0, "strain_along_growth_axis_percent": -0.02, "mean_tensile_stress_in_plane_GPa": -0.1, "mean_bond_lengths_A": {"Zn–O": 1.97}, "band_gap_eV": {"HSE06": 2.491, "HSE06 with spin–orbit coupling": 2.472}, "HSE06_valleys_above_conduction_edge_eV": {"Γ": [-0.0], "U": [4.82, 4.82, 4.82], "M": [5.35, 5.35, 5.35], "K": [6.86]}, "r2SCAN_splitting_of_top_two_valence_bands_eV": 0.036, "structure_before_relaxing": {"cell_A": [[3.228, 0.0, 0.0], [-1.614, 2.796, 0.0], [0.0, 0.0, 5.214]], "symbols": ["Zn", "O", "Zn", "O"], "positions_A": [[0.0, 1.864, 1.304], [0.0, 1.864, 3.259], [1.614, 0.932, 3.91], [1.614, 0.932, 0.652]]}, "structure_after_relaxing": {"cell_A": [[3.228, 0.0, 0.0], [-1.614, 2.796, 0.0], [0.0, 0.0, 5.213]], "symbols": ["Zn", "O", "Zn", "O"], "positions_A": [[0.0, 1.864, 1.293], [-0.0, 1.864, 3.268], [1.614, 0.932, 3.899], [1.614, 0.932, 0.662]]}}, "second_layer": {"material": "Mg0.125Cd0.0625Zn0.8125O", "cell": "one special quasirandom structure of 32 atoms", "unstrained_a_by_Vegards_law_A": 3.252, "mean_strain_in_plane_percent": -0.74, "strain_along_growth_axis_percent": 0.55, "mean_tensile_stress_in_plane_GPa": -1.7, "mean_bond_lengths_A": {"Cd–O": 2.152, "Mg–O": 1.956, "Zn–O": 1.97}, "band_gap_eV": {"HSE06": 2.544, "HSE06 with spin–orbit coupling": 2.533}, "HSE06_valleys_above_conduction_edge_eV": {"Γ": [0.0], "U": [4.66, 4.67, 4.66], "M": [5.18, 5.19, 5.15], "K": [6.39]}, "r2SCAN_splitting_of_top_two_valence_bands_by_strain_and_the_cells_low_symmetry_eV": 0.035, "structure_before_relaxing": {"cell_A": [[6.456, 0.0, 0.0], [-3.228, 5.591, 0.0], [0.0, 0.0, 10.549]], "symbols": ["Mg", "O", "Zn", "O", "Zn", "O", "Zn", "O", "Zn", "O", "Mg", "O", "Zn", "O", "Zn", "O", "Zn", "O", "Zn", "O", "Zn", "O", "Zn", "O", "Zn", "O", "Zn", "O", "Cd", "O", "Zn", "O"], "positions_A": [[0.0, 1.864, 1.319], [0.0, 1.864, 3.296], [1.614, 0.932, 3.956], [1.614, 0.932, 0.659], [0.0, 1.864, 6.593], [0.0, 1.864, 8.571], [1.614, 0.932, 9.23], [1.614, 0.932, 5.934], [-1.614, 4.659, 1.319], [-1.614, 4.659, 3.296], [0.0, 3.727, 3.956], [0.0, 3.727, 0.659], [-1.614, 4.659, 6.593], [-1.614, 4.659, 8.571], [0.0, 3.727, 9.23], [0.0, 3.727, 5.934], [3.228, 1.864, 1.319], [3.228, 1.864, 3.296], [4.842, 0.932, 3.956], [4.842, 0.932, 0.659], [3.228, 1.864, 6.593], [3.228, 1.864, 8.571], [4.842, 0.932, 9.23], [4.842, 0.932, 5.934], [1.614, 4.659, 1.319], [1.614, 4.659, 3.296], [3.228, 3.727, 3.956], [3.228, 3.727, 0.659], [1.614, 4.659, 6.593], [1.614, 4.659, 8.571], [3.228, 3.727, 9.23], [3.228, 3.727, 5.934]]}, "structure_after_relaxing": {"cell_A": [[6.456, 0.0, 0.0], [-3.228, 5.591, 0.0], [0.0, 0.0, 10.56]], "symbols": ["Mg", "O", "Zn", "O", "Zn", "O", "Zn", "O", "Zn", "O", "Mg", "O", "Zn", "O", "Zn", "O", "Zn", "O", "Zn", "O", "Zn", "O", "Zn", "O", "Zn", "O", "Zn", "O", "Cd", "O", "Zn", "O"], "positions_A": [[0.005, 1.843, 1.313], [0.018, 1.872, 3.265], [1.593, 0.934, 3.976], [1.6, 0.934, 0.627], [-0.004, 1.881, 6.606], [-0.007, 1.866, 8.591], [1.621, 0.924, 9.212], [1.609, 0.934, 5.964], [-1.613, 4.685, 1.322], [-1.602, 4.68, 3.287], [-0.008, 3.723, 3.907], [-0.017, 3.705, 0.716], [-1.604, 4.649, 6.584], [-1.613, 4.646, 8.573], [-0.035, 3.712, 9.31], [-0.094, 3.671, 5.85], [3.205, 1.842, 1.321], [3.206, 1.849, 3.287], [4.857, 0.947, 3.896], [4.841, 0.947, 0.698], [3.235, 1.868, 6.572], [3.233, 1.866, 8.564], [4.832, 0.964, 9.291], [4.852, 1.059, 5.856], [1.607, 4.663, 1.298], [1.606, 4.66, 3.29], [3.24, 3.73, 3.883], [3.239, 3.717, 0.703], [1.626, 4.662, 6.67], [1.614, 4.653, 8.834], [3.264, 3.702, 9.295], [3.341, 3.668, 5.845]]}}, "superlattice_before_relaxing": {"cell_A": [[6.456, 0.0, 0.0], [-3.228, 5.591, 0.0], [0.0, 0.0, 31.479]], "symbols": ["Zn", "O", "Zn", "O", "Zn", "O", "Zn", "O", "Zn", "O", "Zn", "O", "Zn", "O", "Zn", "O", "Zn", "O", "Zn", "O", "Zn", "O", "Zn", "O", "Zn", "O", "Zn", "O", "Zn", "O", "Zn", "O", "Zn", "O", "Zn", "O", "Zn", "O", "Zn", "O", "Zn", "O", "Zn", "O", "Zn", "O", "Zn", "O", "Mg", "O", "Zn", "O", "Zn", "O", "Zn", "O", "Zn", "O", "Mg", "O", "Zn", "O", "Zn", "O", "Zn", "O", "Zn", "O", "Zn", "O", "Zn", "O", "Zn", "O", "Zn", "O", "Cd", "O", "Zn", "O", "Mg", "O", "Zn", "O", "Zn", "O", "Mg", "O", "Zn", "O", "Zn", "O", "Zn", "O", "Zn", "O"], "positions_A": [[0.0, 1.864, 1.293], [-0.0, 1.864, 3.268], [1.614, 0.932, 3.899], [1.614, 0.932, 0.662], [0.0, 1.864, 6.506], [-0.0, 1.864, 8.481], [1.614, 0.932, 9.112], [1.614, 0.932, 5.875], [0.0, 1.864, 11.719], [-0.0, 1.864, 13.694], [1.614, 0.932, 14.325], [1.614, 0.932, 11.088], [-1.614, 4.659, 1.293], [-1.614, 4.659, 3.268], [-0.0, 3.727, 3.899], [0.0, 3.727, 0.662], [-1.614, 4.659, 6.506], [-1.614, 4.659, 8.481], [-0.0, 3.727, 9.112], [0.0, 3.727, 5.875], [-1.614, 4.659, 11.719], [-1.614, 4.659, 13.694], [-0.0, 3.727, 14.325], [0.0, 3.727, 11.088], [3.228, 1.864, 1.293], [3.228, 1.864, 3.268], [4.842, 0.932, 3.899], [4.842, 0.932, 0.662], [3.228, 1.864, 6.506], [3.228, 1.864, 8.481], [4.842, 0.932, 9.112], [4.842, 0.932, 5.875], [3.228, 1.864, 11.719], [3.228, 1.864, 13.694], [4.842, 0.932, 14.325], [4.842, 0.932, 11.088], [1.614, 4.659, 1.293], [1.614, 4.659, 3.268], [3.228, 3.727, 3.899], [3.228, 3.727, 0.662], [1.614, 4.659, 6.506], [1.614, 4.659, 8.481], [3.228, 3.727, 9.112], [3.228, 3.727, 5.875], [1.614, 4.659, 11.719], [1.614, 4.659, 13.694], [3.228, 3.727, 14.325], [3.228, 3.727, 11.088], [0.005, 1.843, 16.952], [0.018, 1.872, 18.904], [1.593, 0.934, 19.615], [1.6, 0.934, 16.266], [-0.004, 1.881, 22.245], [-0.007, 1.866, 24.23], [1.621, 0.924, 24.851], [1.609, 0.934, 21.603], [-1.613, 4.685, 16.961], [-1.602, 4.68, 18.926], [-0.008, 3.723, 19.546], [-0.017, 3.705, 16.355], [-1.604, 4.649, 22.223], [-1.613, 4.646, 24.212], [-0.035, 3.712, 24.948], [-0.094, 3.671, 21.489], [3.205, 1.842, 16.96], [3.206, 1.849, 18.926], [4.857, 0.947, 19.535], [4.841, 0.947, 16.337], [3.235, 1.868, 22.211], [3.233, 1.866, 24.203], [4.832, 0.964, 24.929], [4.852, 1.059, 21.495], [1.607, 4.663, 16.937], [1.606, 4.66, 18.929], [3.24, 3.73, 19.522], [3.239, 3.717, 16.342], [1.626, 4.662, 22.309], [1.614, 4.653, 24.473], [3.264, 3.702, 24.934], [3.341, 3.668, 21.484], [0.005, 1.843, 27.512], [0.018, 1.872, 29.464], [1.593, 0.934, 30.176], [1.6, 0.934, 26.827], [-1.613, 4.685, 27.522], [-1.602, 4.68, 29.486], [-0.008, 3.723, 30.106], [-0.017, 3.705, 26.916], [3.205, 1.842, 27.52], [3.206, 1.849, 29.486], [4.857, 0.947, 30.095], [4.841, 0.947, 26.897], [1.607, 4.663, 27.497], [1.606, 4.66, 29.489], [3.24, 3.73, 30.082], [3.239, 3.717, 26.902]]}, "superlattice_after_relaxing": {"cell_A": [[6.456, 0.0, 0.0], [-3.228, 5.591, 0.0], [0.0, 0.0, 31.479]], "symbols": ["Zn", "O", "Zn", "O", "Zn", "O", "Zn", "O", "Zn", "O", "Zn", "O", "Zn", "O", "Zn", "O", "Zn", "O", "Zn", "O", "Zn", "O", "Zn", "O", "Zn", "O", "Zn", "O", "Zn", "O", "Zn", "O", "Zn", "O", "Zn", "O", "Zn", "O", "Zn", "O", "Zn", "O", "Zn", "O", "Zn", "O", "Zn", "O", "Mg", "O", "Zn", "O", "Zn", "O", "Zn", "O", "Zn", "O", "Mg", "O", "Zn", "O", "Zn", "O", "Zn", "O", "Zn", "O", "Zn", "O", "Zn", "O", "Zn", "O", "Zn", "O", "Cd", "O", "Zn", "O", "Mg", "O", "Zn", "O", "Zn", "O", "Mg", "O", "Zn", "O", "Zn", "O", "Zn", "O", "Zn", "O"], "positions_A": [[-0.0, 1.882, 1.275], [-0.006, 1.868, 3.246], [1.609, 0.935, 3.876], [1.614, 0.942, 0.641], [-0.01, 1.857, 6.497], [-0.016, 1.85, 8.474], [1.596, 0.918, 9.115], [1.605, 0.927, 5.854], [-0.018, 1.85, 11.737], [-0.015, 1.852, 13.716], [1.607, 0.912, 14.329], [1.597, 0.917, 11.095], [-1.605, 4.662, 1.27], [-1.619, 4.66, 3.244], [-0.006, 3.731, 3.885], [0.005, 3.737, 0.606], [-1.625, 4.655, 6.498], [-1.63, 4.647, 8.475], [-0.017, 3.713, 9.112], [-0.01, 3.723, 5.86], [-1.63, 4.641, 11.73], [-1.628, 4.638, 13.706], [-0.012, 3.72, 14.361], [-0.016, 3.711, 11.09], [3.234, 1.875, 1.261], [3.224, 1.867, 3.238], [4.834, 0.934, 3.88], [4.849, 0.94, 0.624], [3.217, 1.858, 6.499], [3.211, 1.85, 8.476], [4.825, 0.918, 9.113], [4.832, 0.927, 5.857], [3.213, 1.85, 11.728], [3.217, 1.852, 13.704], [4.823, 0.912, 14.348], [4.827, 0.917, 11.091], [1.613, 4.666, 1.269], [1.608, 4.662, 3.242], [3.221, 3.729, 3.88], [3.231, 3.74, 0.622], [1.604, 4.654, 6.499], [1.597, 4.647, 8.475], [3.211, 3.714, 9.111], [3.218, 3.722, 5.857], [1.597, 4.643, 11.73], [1.599, 4.643, 13.706], [3.212, 3.713, 14.352], [3.212, 3.713, 11.089], [0.001, 1.847, 16.938], [0.015, 1.88, 18.895], [1.599, 0.938, 19.593], [1.599, 0.931, 16.304], [0.014, 1.883, 22.244], [0.01, 1.871, 24.235], [1.633, 0.935, 24.879], [1.623, 0.939, 21.592], [-1.615, 4.668, 16.95], [-1.597, 4.675, 18.924], [-0.012, 3.721, 19.552], [-0.004, 3.708, 16.338], [-1.593, 4.662, 22.233], [-1.601, 4.661, 24.226], [-0.022, 3.718, 24.947], [-0.089, 3.675, 21.494], [3.216, 1.844, 16.948], [3.217, 1.858, 18.923], [4.861, 0.954, 19.546], [4.845, 0.929, 16.326], [3.242, 1.872, 22.223], [3.243, 1.871, 24.219], [4.848, 0.975, 24.939], [4.862, 1.067, 21.506], [1.603, 4.661, 16.971], [1.605, 4.659, 18.957], [3.247, 3.732, 19.538], [3.219, 3.722, 16.329], [1.63, 4.668, 22.311], [1.626, 4.663, 24.479], [3.276, 3.711, 24.94], [3.353, 3.675, 21.502], [0.023, 1.859, 27.529], [0.018, 1.893, 29.483], [1.611, 0.948, 30.146], [1.618, 0.943, 26.861], [-1.594, 4.683, 27.535], [-1.59, 4.675, 29.506], [0.014, 3.742, 30.125], [0.001, 3.711, 26.918], [3.233, 1.853, 27.535], [3.237, 1.874, 29.506], [4.872, 0.941, 30.123], [4.867, 0.961, 26.907], [1.626, 4.673, 27.491], [1.613, 4.669, 29.481], [3.235, 3.756, 30.12], [3.258, 3.724, 26.908]]}, "run_times": ["r²SCAN+rVV10 relaxation of a strained layer in VASP, 2 runs (4 to 32 atoms): 170 to 1,587 s each on 16 vCPUs (AMD EPYC, Intel Xeon).", "r²SCAN and HSE06 levels of a strained layer in VASP, 2 runs (4 to 32 atoms): 267 to 5,039 s each on 16 vCPUs (AMD EPYC, Intel Xeon).", "r²SCAN levels of a strained layer, without and with spin–orbit coupling, in VASP, 2 runs (4 to 32 atoms): 101 to 1,055 s each on 16 vCPUs (AMD EPYC).", "r²SCAN relaxation of the superlattice in VASP, 2 runs (96 atoms): 1,695 to 2,631 s each on 60 vCPUs (Intel Xeon)."]}